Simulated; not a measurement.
{"formula": "LaIrF6", "space_group": "Fm-3m", "property": "orbital make-up of the electronic states", "method": {"name": "r²SCAN, with Löwdin's projections of the states", "program": "our DFT code", "known_error": "In our tests on 61 crystals, our DFT code and VASP agreed within 0.05 eV on a centre and 1 point on a share nine times in ten, but another choice of orbitals often changes a share by 10 to 60% of itself, and typically moves a centre by 0.1 eV, or by 0.3 for an early metal's d and 0.7 for a metal's p."}, "notes": ["Our DFT code projects the states on free atoms' orbitals, made orthogonal by Löwdin's method, and our own script averages over energy, so counts and shares are approximate.", "A shell's centre is the mean energy of the middle 80% of its filled states, over all its element's atoms, and its marks are the means around their 10% and 90% points. Its count includes its share of the bonds, so a formally empty shell has one too.", "What a shell has below the lowest energy that is counted, as in the 2s bands of N, O and F, is left out, so its count can be short.", "Energies are from the valence-band top, and states are counted down to −12 eV. A shell may have gaps between its marks, so its centre is a mean and needn't be a level. Weight in a distant band can pull a mark far out, and the centre too.", "The shares of the highest filled and the lowest empty state are means over any states that are degenerate with them. Those within 0.3 eV can differ, since a flatter band nearby can outweigh that state.", "The rest of the states lies in shells that aren't named, such as most elements' outer s, or in no orbital, as between the atoms. Most metals' empty p shells aren't projected on, so their neighbours' counts and shares take in part of that weight.", "The d shell of La is wide enough to take in part of the neighbours' states, so its weight in the filled states can be too high.", "The f shell of La is empty in the free atom, so its count is mixed in from other states, and its weight in the filled states depends much on the projection.", "r²SCAN puts the empty f levels of La too low, so their share of the lowest empty states can be too high.", "These states are calculated without spin–orbit coupling, which would split Ir 5d.", "The remaining notes are on the crystal's structure and ground state.", "In our tests on compounds of Rh, Ir, Pd, Pt or Au with oxygen or a halogen, the gap in r²SCAN was typically 30 to 50% narrower than HSE06's, which may itself be too wide.", "With spin–orbit coupling a gap in r²SCAN is usually too narrow, so it needn't be nearer the real one than the gap without."], "structure": {"cell": {"a": 8.646}, "sites": [["La", "4a", 0, 0, 0], ["Ir", "4b", 0.5, 0.5, 0.5], ["F", "24e", 0.2685, 0, 0]], "relaxed_in": "r²SCAN", "starting_structure": "a calculated one from the Alexandria database"}, "values": {"filled_shells": {"La 5d": {"electrons_per_atom": 0.9, "centre_eV": -5.55, "lower_mark_eV": -7.4, "upper_mark_eV": -2.2}, "La 4f": {"electrons_per_atom": 0.2, "centre_eV": -4.78, "lower_mark_eV": -6.4, "upper_mark_eV": -0.9}, "Ir 5d": {"electrons_per_atom": 6.9, "centre_eV": -1.72, "lower_mark_eV": -6.7, "upper_mark_eV": 0.0}, "F 2p": {"electrons_per_atom": 5.5, "centre_eV": -5.09, "lower_mark_eV": -6.8, "upper_mark_eV": -3.9}}, "shares_within_0.3_eV_of_the_valence_band_top_percent": {"Ir 5d": 78, "F 2p": 19, "La 5d": 1, "La 4f": 1, "the rest": 1}, "shares_within_0.3_eV_of_the_conduction_band_bottom_percent": {"Ir 5d": 61, "F 2p": 15, "La 4f": 12, "La 5d": 5, "the rest": 7}, "shares_of_the_highest_filled_state_percent": {"Ir 5d": 77, "F 2p": 22}, "shares_of_the_lowest_empty_state_percent": {"Ir 5d": 68, "F 2p": 14, "La 5d": 10, "the rest": 9}}, "ground_state": {"method": "r²SCAN", "program": "our DFT code", "energy_above_hull_meV_per_atom": 105, "magnetic_order": "none"}, "run_times": {"this_property": ["Our DFT code, r²SCAN single point with density of states (8 atoms, 5×5×5 k-mesh, 11×11×11 k-mesh for the density of states): 12 s on 4 vCPUs (AMD EPYC)."]}}